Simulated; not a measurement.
{"defect": "a vacancy of Al", "place": "6.1 Å into the Al₀.₂₅Ga₀.₇₅N from interface 2, the N face, (000-1), of GaN against Al₀.₂₅Ga₀.₇₅N", "stack": "Al₀.₂₅Ga₀.₇₅N on GaN(0001)", "series": ["the Al vacancy in a stack of Al₀.₂₅Ga₀.₇₅N on GaN(0001), by its depth at interface 1, the Ga face, (0001), of GaN under Al₀.₂₅Ga₀.₇₅N"], "model": "The clean cell has 320 atoms and is 12.7 × 11.0 Å in the plane. It repeats 13 Å of GaN and 13 Å of Al₀.₂₅Ga₀.₇₅N, with no vacuum. The cell is a coherent (0001) superlattice of 13 Å of GaN and 13 Å of Al₀.₂₅Ga₀.₇₅N, with GaN's r²SCAN lattice constant in the plane (a = 3.184 Å). The Al₀.₂₅Ga₀.₇₅N is stretched by 0.7%. An alloy is ordered, so that each site's four neighbours have their sublattice's mean composition, and its band edges differ somewhat from a random one's. The stack has no carriers to screen its interfaces' polarisation charges, so each layer has a field, and there is no electron gas. It was built from the ideal lattices, and r²SCAN relaxed its atoms and its period.", "method": "Plane-wave PAW DFT in our DFT code, with waves that fade out about a cutoff of 510 eV and end at 561, the one k-point (¼, ¼, ¼) and 0.01 eV of Gaussian smearing. The meta-GGA r²SCAN and the screened hybrid HSE06 each relaxed all the atoms, at a fixed lattice. The learned potential PET-MAD, which knows no charge, relaxed 78 starts near this site and proposed 32 forms. Rough neutral single points, and then the relaxed states' orbitals, suggested which charges could be stable with the Fermi level between about -0.3 and 3.5 eV on HSE06's scale below. No charge past ±4 was tried, nor past ±2 in a cell that differs from the clean one only by an O atom or an added H. r²SCAN relaxed the likeliest forms, and some that were built by rule, with the charge +4, +3, +2, +1, 0, −1, −2 or −3. In each charge that it held, it also relaxed any new form among the lowest two that another learned potential found from those forms and 32 or more distortions. That search had two rounds, whose starts and forms are counted together, repeats included. The second had more and other distortions, and handed up to twice as many forms to r²SCAN. HSE06 relaxed the lowest of them and further starts, with the charge +4, +3, +2, +1, 0, −1, −2 or −3. Each charge's lowest state was then solved again, in every functional, with a free spin and a search for lower electronic states. A charge counts only if it stays at the defect. Its periodic images are removed by this study's own solution of Komsa and Pasquarello's model, with a Gaussian charge and a fitted dipole between layers of calculated permittivity, lined up at the far atoms. As a check, HSE06 relaxed each state again in a cell of twice the area, without that search. A layer's band edges are calculated apart, in the same functional on a k-mesh, and lined up by the potential at its inner atoms. They are the bulk material's, and lack a thin layer's confinement, though a monolayer's are those of the lone sheet. A crystal's have r²SCAN's shift from spin–orbit coupling, which nothing else has, and a glass's lie in the tails of its bands. No energy has vibrations or temperature.", "known_errors": "Against 10 measured levels of dangling bonds at Si and SiC under SiO₂, HSE06 was 0.58 eV off on average (28% of the gap). That failed our check, as it did no better between like cases than predicting no change. On Si its +1/0 levels were on average 0.31 eV too low (28%), and its 0/−1 levels 0.13 eV too high (12%). On SiC those of a C adatom over a second-layer C, which may not be the measured centre, were 2.01 eV too high (62%). Against 46 measured levels of main-group defects in bulk crystals, placed in the middle of such stacks' channels, HSE06 gave a value for 43, and was 0.13 eV off on average (7% of the gap). That missed our marks, but beat predicting no change between like cases. Against 24 measured levels of transition metals placed likewise, HSE06 was 0.18 eV off on average (13% of the gap). That passed our check. Against 7 measured valence offsets of heterojunctions, HSE06 was 0.12 eV off on average (23% of their size). That missed our marks, but beat predicting no change between like cases. HSE06's isotropic hyperfine couplings were a median of 22% from 9 measured ones. That missed our marks, but beat predicting no change between like cases. A 4×4 k-mesh moved r²SCAN's formation energies of seven defects by up to 0.03 eV (about 1%) in a stack on Si that is 12 Å wide, and a Si vacancy's by 0.18 eV (about 5%) in one of 11 Å. The search for forms had one round unless the method says two, and it can miss a lower one, above all in a glass. After one round, a harder search put some charge over 0.1 eV lower in r²SCAN in 18 of 70 random defects, by 0.55 eV on average (19% of those formation energies) and up to 1.3. After two, a third round did so in 8 of 50 others, by 0.47 eV on average (23% of those formation energies) and up to 1.0. A state with fewer than two unpaired electrons had our DFT code's light search for lower electronic states, and its standard one lowered none of 180 such states. In 139 defects, VASP's r²SCAN levels on the same structures differed by 0.02 eV on average (0.8% of the first layer's HSE06 gap).", "notes": ["In HSE06's charge +4, +3 and +2 a neighbouring N has moved into the vacant site and left its own, which makes another defect. So a level between such a charge and another joins two different defects.", "HSE06's charge +1 has opposed spins, and is a broken-symmetry state.", "At a level outside the gap of GaN, one of the two charges would in time give its carrier to those bands. It stays at the defect here, since this thin cell's gap is wider or its own atoms hold it."], "conventions": "Edges, levels and orbitals count from each functional's own valence edge of GaN, where that layer comes nearest to the defect. A formation energy has the Fermi level there, and exchanges atoms with fcc Al. A solid element has its r²SCAN structure, a dense k-mesh, and no spin unless it's Cr, Mn, Fe, Co or Ni. A hybrid's energy for a metal is a doubtful zero, as the program often warned there of an unstable state, and its search lowered Co and Ni by 0.1 to 0.3 eV an atom. Atoms keep their numbers in the clean stack. The near atoms' places count from the defect's centre, with z across the layers. Each is at its periodic image nearest that, so a bond may cross the cell's edge. An IAO charge is an atom's charge in our DFT code's intrinsic atomic orbitals. A distortion includes any shift of whole layers against each other, which so small a cell can exaggerate.", "the_site_in_the_clean_stack_in_HSE06": {"atoms": [{"atom": "Al241", "bonds_angstrom": ["N 1.890", "N 1.899", "N 1.899", "N 1.899"], "bond_angles_degrees": [108.5, 108.5, 108.5, 110.4, 110.4, 110.4], "iao_charge": 1.08}], "distances_between_its_neighbours_angstrom": [3.07, 3.08, 3.08, 3.12, 3.12, 3.12]}, "band_edges_eV": {"HSE06": {"GaN": {"valence": 0.0, "conduction": 3.21}, "Al₀.₂₅Ga₀.₇₅N": {"valence": -0.27, "conduction": 3.45}}, "HISS": {"GaN": {"valence": 0.0, "conduction": 4.06}, "Al₀.₂₅Ga₀.₇₅N": {"valence": -0.3, "conduction": 4.3}}, "TASK": {"GaN": {"valence": 0.0, "conduction": 3.11}, "Al₀.₂₅Ga₀.₇₅N": {"valence": -0.28, "conduction": 3.4}}, "r²SCAN": {"GaN": {"valence": 0.0, "conduction": 2.36}, "Al₀.₂₅Ga₀.₇₅N": {"valence": -0.26, "conduction": 2.63}}, "G₀W₀ from HSE06, in the bulk crystal, on HSE06's scale, with no like correction to the defect's levels": {"known_error": "G₀W₀'s edges aren't shown to be better than the hybrids'. It has no vertex terms or vibrations, its gap of Si is 1.41 eV, or 26% over the 1.12 measured at room temperature, and a start from r²SCAN made seven crystals' gaps 6 to 15% narrower.", "GaN": {"valence": -0.8, "conduction": 3.11}, "Al₀.₂₅Ga₀.₇₅N": {"valence": -1.1, "conduction": 3.38}}}, "lowest held charges as the Fermi level rises through the gap of GaN": {"HSE06": ["+3", "0", "−1", "−2", "−3"], "HISS": ["+4", "+3", "+1", "0", "−1", "−2", "−3"], "TASK": ["+3", "0", "−1", "−2", "−3"], "r²SCAN": ["+3", "0", "−1", "−2", "−3"]}, "charge_transition_levels": [{"charges": "+4/+3", "eV": {"HSE06": -0.04, "HISS": 0.38, "TASK": -0.58, "r²SCAN": -0.54}, "against GaN": {"under the valence edge": ["HSE06", "TASK", "r²SCAN"], "in the gap": ["HISS"]}, "in_HSE06": {"both_charges_can_be_the_lowest": true, "mass_weighted_distortion_angstrom_root_u": 2.0, "from the edges of GaN, eV": {"over_valence": -0.04, "under_conduction": 3.25}, "from the edges of Al₀.₂₅Ga₀.₇₅N, eV": {"over_valence": 0.23, "under_conduction": 3.49}, "at the fixed atoms of charge +4": {"vertical_level_eV": 0.66, "relaxation_energy_eV": 0.7}, "eV in a cell of twice the area": -0.01}}, {"charges": "+3/+2", "eV": {"HSE06": 0.86, "HISS": 1.49, "TASK": 0.59, "r²SCAN": 0.31}, "against GaN": {"in the gap": ["HSE06", "HISS", "TASK", "r²SCAN"]}, "in_HSE06": {"both_charges_can_be_the_lowest": false, "mass_weighted_distortion_angstrom_root_u": 14.2, "note": "The two charges differ in their bonds, so the distortion and any relaxation energy include that rebonding, which may have a barrier.", "from the edges of GaN, eV": {"over_valence": 0.86, "under_conduction": 2.35}, "from the edges of Al₀.₂₅Ga₀.₇₅N, eV": {"over_valence": 1.13, "under_conduction": 2.58}, "at the fixed atoms of charge +3": {"vertical_level_eV": 2.03, "relaxation_energy_eV": 1.16}, "at the fixed atoms of charge +2": {"vertical_level_eV": -0.34, "relaxation_energy_eV": 1.2}, "eV in a cell of twice the area": 0.76}}, {"charges": "+3/0", "eV": {"HSE06": 0.83, "HISS": 1.08, "TASK": 0.08, "r²SCAN": 0.09}, "against GaN": {"in the gap": ["HSE06", "HISS", "TASK", "r²SCAN"]}, "in_HSE06": {"both_charges_can_be_the_lowest": true, "mass_weighted_distortion_angstrom_root_u": 11.5, "note": "The two charges differ in their bonds, so the distortion and any relaxation energy include that rebonding, which may have a barrier.", "from the edges of GaN, eV": {"over_valence": 0.83, "under_conduction": 2.38}, "from the edges of Al₀.₂₅Ga₀.₇₅N, eV": {"over_valence": 1.1, "under_conduction": 2.61}}}, {"charges": "+2/+1", "eV": {"HSE06": 0.99, "HISS": 0.37, "TASK": -0.32, "r²SCAN": -0.01}, "against GaN": {"in the gap": ["HSE06", "HISS"], "under the valence edge": ["TASK", "r²SCAN"]}, "in_HSE06": {"both_charges_can_be_the_lowest": false, "mass_weighted_distortion_angstrom_root_u": 12.0, "note": "The two charges differ in their bonds, so the distortion and any relaxation energy include that rebonding, which may have a barrier.", "from the edges of GaN, eV": {"over_valence": 0.99, "under_conduction": 2.22}, "from the edges of Al₀.₂₅Ga₀.₇₅N, eV": {"over_valence": 1.26, "under_conduction": 2.45}, "at the fixed atoms of charge +2": {"vertical_level_eV": 1.94, "relaxation_energy_eV": 0.95}, "eV in a cell of twice the area": 0.96}}, {"charges": "+1/0", "eV": {"HSE06": 0.64, "HISS": 1.37, "TASK": -0.03, "r²SCAN": -0.03}, "against GaN": {"in the gap": ["HSE06", "HISS"], "under the valence edge": ["TASK", "r²SCAN"]}, "in_HSE06": {"both_charges_can_be_the_lowest": false, "mass_weighted_distortion_angstrom_root_u": 1.5, "from the edges of GaN, eV": {"over_valence": 0.64, "under_conduction": 2.57}, "from the edges of Al₀.₂₅Ga₀.₇₅N, eV": {"over_valence": 0.91, "under_conduction": 2.81}, "at the fixed atoms of charge +1": {"vertical_level_eV": 1.0, "relaxation_energy_eV": 0.36}, "at the fixed atoms of charge 0": {"vertical_level_eV": 0.29, "relaxation_energy_eV": 0.35}, "eV in a cell of twice the area": 0.64}}, {"charges": "0/−1", "eV": {"HSE06": 1.35, "HISS": 1.61, "TASK": 0.85, "r²SCAN": 0.9}, "against GaN": {"in the gap": ["HSE06", "HISS", "TASK", "r²SCAN"]}, "in_HSE06": {"both_charges_can_be_the_lowest": true, "mass_weighted_distortion_angstrom_root_u": 2.0, "from the edges of GaN, eV": {"over_valence": 1.35, "under_conduction": 1.86}, "from the edges of Al₀.₂₅Ga₀.₇₅N, eV": {"over_valence": 1.62, "under_conduction": 2.09}, "at the fixed atoms of charge 0": {"vertical_level_eV": 1.96, "relaxation_energy_eV": 0.61}, "at the fixed atoms of charge −1": {"vertical_level_eV": 0.84, "relaxation_energy_eV": 0.51}, "eV in a cell of twice the area": 1.35}}, {"charges": "−1/−2", "eV": {"HSE06": 1.75, "HISS": 2.16, "TASK": 1.26, "r²SCAN": 1.3}, "against GaN": {"in the gap": ["HSE06", "HISS", "TASK", "r²SCAN"]}, "in_HSE06": {"both_charges_can_be_the_lowest": true, "mass_weighted_distortion_angstrom_root_u": 1.6, "from the edges of GaN, eV": {"over_valence": 1.75, "under_conduction": 1.46}, "from the edges of Al₀.₂₅Ga₀.₇₅N, eV": {"over_valence": 2.01, "under_conduction": 1.7}, "at the fixed atoms of charge −1": {"vertical_level_eV": 2.33, "relaxation_energy_eV": 0.59}, "at the fixed atoms of charge −2": {"vertical_level_eV": 1.23, "relaxation_energy_eV": 0.51}, "eV in a cell of twice the area": 1.79}}, {"charges": "−2/−3", "eV": {"HSE06": 2.05, "HISS": 2.51, "TASK": 1.6, "r²SCAN": 1.61}, "against GaN": {"in the gap": ["HSE06", "HISS", "TASK", "r²SCAN"]}, "in_HSE06": {"both_charges_can_be_the_lowest": true, "note": "The two charges differ in their bonds, so the distortion and any relaxation energy include that rebonding, which may have a barrier.", "from the edges of GaN, eV": {"over_valence": 2.05, "under_conduction": 1.16}, "from the edges of Al₀.₂₅Ga₀.₇₅N, eV": {"over_valence": 2.32, "under_conduction": 1.39}, "at the fixed atoms of charge −2": {"vertical_level_eV": 2.84}, "at the fixed atoms of charge −3": {"vertical_level_eV": 1.45, "relaxation_energy_eV": 0.6}, "eV in a cell of twice the area": 2.11}}], "U = E(q+1) + E(q−1) − 2E(q), in eV, by q": {"+3": {"HSE06": 0.9, "HISS": 1.11, "TASK": 1.17, "r²SCAN": 0.84}, "+2": {"HSE06": 0.13, "HISS": -1.13, "TASK": -0.91, "r²SCAN": -0.32}, "+1": {"HSE06": -0.36, "HISS": 1.0, "TASK": 0.3, "r²SCAN": -0.02}, "0": {"HSE06": 0.71, "HISS": 0.24, "TASK": 0.88, "r²SCAN": 0.93}, "−1": {"HSE06": 0.39, "HISS": 0.55, "TASK": 0.4, "r²SCAN": 0.4}, "−2": {"HSE06": 0.31, "HISS": 0.35, "TASK": 0.35, "r²SCAN": 0.3}}, "charge_states": [{"charge": "+4", "formation_energy_eV": {"HSE06": 7.26, "HISS": 6.48, "r²SCAN": 9.63}, "in_HSE06": {"net_spin_moment_mu_B": 1, "atoms": [{"atom": "N257", "bonds_angstrom": {"N237": 1.261, "Ga277": 2.03, "Ga285": 2.139}, "bond_angles_degrees": [107.5, 118.6, 119.2], "iao_charge": -0.36, "iao_charge_in_the_clean_stack": -0.91}, {"atom": "N237", "bonds_angstrom": {"N257": 1.261, "N229": 1.384}, "bond_angles_degrees": [120.3], "iao_charge": 0.07, "iao_charge_in_the_clean_stack": -0.91}, {"atom": "N233", "bonds_angstrom": {"Ga254": 1.919, "Ga245": 1.932, "Ga217": 1.952}, "bond_angles_degrees": [114.1, 114.6, 118.7], "iao_charge": -0.58, "iao_charge_in_the_clean_stack": -0.91}, {"atom": "N229", "bonds_angstrom": {"N237": 1.384, "Ga249": 2.066, "Ga255": 2.077, "Ga213": 2.121}, "bond_angles_degrees": [99.3, 101.9, 102.6, 107.4, 119.7, 123.6], "iao_charge": -0.51, "iao_charge_in_the_clean_stack": -0.91}, {"atom": "Ga221", "bonds_angstrom": {"N202": 1.874, "N193": 1.874, "N199": 1.877}, "bond_angles_degrees": [118.5, 118.5, 122.0], "iao_charge": 0.9, "iao_charge_in_the_clean_stack": 0.85}, {"atom": "Ga247", "bonds_angstrom": {"N227": 1.863, "N235": 1.87, "N263": 1.876}, "bond_angles_degrees": [116.5, 116.9, 119.5], "iao_charge": 0.9, "iao_charge_in_the_clean_stack": 0.85}, {"atom": "Ga250", "bonds_angstrom": {"N226": 1.861, "N230": 1.867, "N266": 1.878}, "bond_angles_degrees": [117.0, 117.5, 119.8], "iao_charge": 0.91, "iao_charge_in_the_clean_stack": 0.85}, {"atom": "Ga281", "bonds_angstrom": {"N297": 1.87, "N261": 1.877, "N270": 1.887}, "bond_angles_degrees": [115.6, 115.7, 120.9], "iao_charge": 0.9, "iao_charge_in_the_clean_stack": 0.85}], "distances_across_the_defect_angstrom": {"N257–N237": 1.26, "N237–N229": 1.38, "N257–N229": 2.3, "N237–N233": 2.89, "N233–N229": 3.34, "N257–N233": 3.34}, "new_bonds_angstrom": {"N229–N237": 1.38, "N237–N257": 1.26}, "broken_bonds_angstrom": {"Ga221–N237": 3.76, "N237–Ga247": 3.1, "N237–Ga250": 3.84, "N257–Ga281": 2.86}, "largest_move_of_a_host_atom_angstrom": {"within 5 Å": 1.96, "beyond": 0.12}, "hirshfeld_spins": {"N233": 0.76}, "hyperfine_couplings_MHz": [{"atom": "Ga254", "isotope": "Ga-69", "isotropic": -112.9, "principal_values": [-114.7, -113.5, -110.5]}, {"atom": "N233", "isotope": "N-14", "isotropic": 33.4, "principal_values": [-5.9, -5.8, 112.0]}, {"atom": "Ga245", "isotope": "Ga-69", "isotropic": -106.1, "principal_values": [-107.9, -106.4, -104.0]}, {"atom": "Ga217", "isotope": "Ga-69", "isotropic": -100.0, "principal_values": [-106.2, -101.5, -92.2]}], "localised_orbitals": [{"eV": 0.57, "spin": "down", "filling": 0.0, "share_on_the_near_atoms": 0.83, "largest_shares": {"N233": 0.66}}, {"eV": 1.42, "spin": "up", "filling": 0.0, "share_on_the_near_atoms": 0.79, "largest_shares": {"N237": 0.28, "N257": 0.19, "Ga247": 0.07, "N229": 0.07}}, {"eV": 1.45, "spin": "down", "filling": 0.0, "share_on_the_near_atoms": 0.77, "largest_shares": {"N237": 0.26, "N257": 0.17, "Ga247": 0.08, "N229": 0.06}}], "included_correction_for_periodic_images_eV": 1.4, "near_atoms_angstrom": {"N237": [-0.22, -0.62, 0.19], "N257": [-0.18, -0.43, 1.44], "N229": [-1.42, -0.88, -0.44], "N233": [0.01, 2.12, -0.71], "Ga213": [-1.52, -0.91, -2.55], "Ga285": [1.61, -0.97, 2.49], "Ga249": [-3.2, 0.04, 0.06], "Ga217": [0.02, 1.87, -2.65], "Ga245": [-1.66, 2.79, 0.0], "N193": [0.01, 0.03, -3.25], "Ga254": [1.65, 2.8, 0.0], "Ga277": [-1.76, -1.0, 2.58], "Ga255": [-1.61, -2.89, 0.05], "Ga281": [-0.02, 2.15, 2.66], "Ga247": [1.58, -3.14, 0.1], "Ga250": [3.53, 0.21, 0.09], "Ga221": [1.62, -0.91, -3.08], "N266": [3.15, 0.04, 1.92], "N270": [1.62, 2.74, 1.94], "N261": [-1.66, 2.73, 1.95], "N263": [1.55, -2.82, 1.94], "N226": [3.2, 1.86, -0.7], "N227": [-0.02, -3.71, -0.68], "N199": [1.57, -2.79, -3.16], "N202": [3.23, 0.05, -3.17], "N297": [-0.02, 1.8, 4.5], "N235": [3.21, -3.71, -0.63], "N230": [4.85, -0.91, -0.63]}}, "change of HSE06's formation energy in a cell of twice the area, eV": 0.1}, {"charge": "+3", "formation_energy_eV": {"HSE06": 7.22, "HISS": 6.87, "r²SCAN": 9.1}, "in_HSE06": {"net_spin_moment_mu_B": 0, "atoms": [{"atom": "N257", "bonds_angstrom": {"N237": 1.26, "Ga277": 2.015, "Ga285": 2.101}, "bond_angles_degrees": [109.0, 117.8, 118.9], "iao_charge": -0.36, "iao_charge_in_the_clean_stack": -0.91}, {"atom": "N237", "bonds_angstrom": {"N257": 1.26, "N229": 1.391}, "bond_angles_degrees": [120.0], "iao_charge": 0.1, "iao_charge_in_the_clean_stack": -0.91}, {"atom": "N233", "bonds_angstrom": {"Ga254": 1.85, "Ga245": 1.862, "Ga217": 1.872}, "bond_angles_degrees": [110.4, 110.6, 115.1], "iao_charge": -0.93, "iao_charge_in_the_clean_stack": -0.91}, {"atom": "N229", "bonds_angstrom": {"N237": 1.391, "Ga255": 2.057, "Ga249": 2.06, "Ga213": 2.117}, "bond_angles_degrees": [98.2, 101.4, 103.2, 108.4, 119.3, 124.2], "iao_charge": -0.51, "iao_charge_in_the_clean_stack": -0.91}, {"atom": "Ga221", "bonds_angstrom": {"N193": 1.866, "N202": 1.878, "N199": 1.883}, "bond_angles_degrees": [118.5, 118.7, 121.1], "iao_charge": 0.9, "iao_charge_in_the_clean_stack": 0.85}, {"atom": "Ga247", "bonds_angstrom": {"N227": 1.86, "N235": 1.873, "N263": 1.879}, "bond_angles_degrees": [115.8, 117.1, 119.7], "iao_charge": 0.89, "iao_charge_in_the_clean_stack": 0.85}, {"atom": "Ga250", "bonds_angstrom": {"N226": 1.856, "N230": 1.874, "N266": 1.882}, "bond_angles_degrees": [116.6, 117.4, 120.0], "iao_charge": 0.91, "iao_charge_in_the_clean_stack": 0.85}, {"atom": "Ga281", "bonds_angstrom": {"N261": 1.873, "N270": 1.883, "N297": 1.886}, "bond_angles_degrees": [114.7, 114.9, 121.8], "iao_charge": 0.91, "iao_charge_in_the_clean_stack": 0.85}], "distances_across_the_defect_angstrom": {"N257–N237": 1.26, "N237–N229": 1.39, "N257–N229": 2.3, "N237–N233": 2.78, "N233–N229": 3.22, "N257–N233": 3.23}, "new_bonds_angstrom": {"N229–N237": 1.39, "N237–N257": 1.26}, "broken_bonds_angstrom": {"Ga221–N237": 3.74, "N237–Ga247": 3.04, "N237–Ga250": 3.83, "N257–Ga281": 2.87}, "largest_move_of_a_host_atom_angstrom": {"within 5 Å": 1.95, "beyond": 0.11}, "localised_orbitals": [{"eV": -0.54, "spin": "both", "filling": 1.0, "share_on_the_near_atoms": 0.72, "largest_shares": {"N233": 0.57}}, {"eV": 1.85, "spin": "both", "filling": 0.0, "share_on_the_near_atoms": 0.76, "largest_shares": {"N237": 0.26, "N257": 0.17, "Ga247": 0.09, "N229": 0.05}}, {"eV": 2.17, "spin": "both", "filling": 0.0, "share_on_the_near_atoms": 0.64, "largest_shares": {"Ga250": 0.17, "N237": 0.13, "Ga247": 0.1, "Ga221": 0.08}}], "included_correction_for_periodic_images_eV": 0.75, "near_atoms_angstrom": {"N237": [-0.2, -0.67, 0.21], "N257": [-0.17, -0.47, 1.45], "N229": [-1.42, -0.9, -0.42], "N233": [0.01, 1.97, -0.65], "Ga213": [-1.51, -0.9, -2.54], "Ga285": [1.59, -0.97, 2.48], "Ga217": [0.02, 1.88, -2.52], "Ga245": [-1.57, 2.75, -0.04], "Ga254": [1.57, 2.76, -0.04], "Ga249": [-3.18, 0.05, 0.06], "N193": [0.01, 0.04, -3.25], "Ga277": [-1.76, -1.0, 2.57], "Ga255": [-1.61, -2.9, 0.05], "Ga281": [-0.02, 2.14, 2.63], "Ga247": [1.57, -3.14, 0.09], "Ga250": [3.52, 0.22, 0.08], "Ga221": [1.61, -0.9, -3.05], "N266": [3.15, 0.04, 1.91], "N270": [1.62, 2.75, 1.94], "N261": [-1.66, 2.74, 1.95], "N263": [1.55, -2.83, 1.95], "N227": [-0.02, -3.71, -0.68], "N226": [3.2, 1.88, -0.7], "N199": [1.57, -2.78, -3.15], "N202": [3.23, 0.05, -3.17], "N297": [-0.02, 1.8, 4.49], "N235": [3.21, -3.7, -0.62], "N230": [4.85, -0.9, -0.62]}}, "change of HSE06's formation energy in a cell of twice the area, eV": 0.13, "higher_forms_without_the_electronic_search": {"HSE06": [{"eV_higher": 0.11, "net_spin_moment_mu_B": 0, "new_bonds_angstrom": {"N229–N237": 1.53, "N233–N237": 1.54, "N237–N257": 1.53}, "broken_bonds_angstrom": {"Ga221–N237": 3.73, "N237–Ga247": 3.67, "N237–Ga250": 3.67}}], "r²SCAN": [{"eV_higher": 0.04, "net_spin_moment_mu_B": 0, "new_bonds_angstrom": {"N229–N233": 1.41, "N233–N257": 1.28}, "broken_bonds_angstrom": {"Ga217–N233": 3.71, "N233–Ga245": 3.08, "N233–Ga254": 3.75, "N257–Ga285": 2.78}}, {"eV_higher": 0.16, "net_spin_moment_mu_B": 0, "new_bonds_angstrom": {"N229–N237": 1.56, "N233–N237": 1.57, "N237–N257": 1.56}, "broken_bonds_angstrom": {"Ga221–N237": 3.68, "N237–Ga247": 3.63, "N237–Ga250": 3.64}}, {"eV_higher": 0.19, "net_spin_moment_mu_B": 0, "new_bonds_angstrom": {"N229–N233": 1.57, "N233–N237": 1.57, "N233–N257": 1.55}, "broken_bonds_angstrom": {"Ga217–N233": 3.68, "N233–Ga245": 3.62, "N233–Ga254": 3.62}}, {"eV_higher": 0.28, "net_spin_moment_mu_B": 0, "new_bonds_angstrom": {"N229–N237": 1.4, "N233–N237": 1.4, "N237–N257": 1.31}, "broken_bonds_angstrom": {"Ga221–N237": 3.74, "N237–Ga247": 3.74, "N237–Ga250": 3.72, "N257–Ga285": 2.73}}, {"eV_higher": 0.33, "net_spin_moment_mu_B": 0, "new_bonds_angstrom": {"N229–N233": 1.4, "N233–N237": 1.4, "N233–N257": 1.31}, "broken_bonds_angstrom": {"Ga217–N233": 3.72, "N233–Ga245": 3.71, "N233–Ga254": 3.71, "N257–Ga281": 2.71}}]}}, {"charge": "+2", "formation_energy_eV": {"HSE06": 8.09, "HISS": 8.36, "r²SCAN": 9.4}, "in_HSE06": {"net_spin_moment_mu_B": 1, "atoms": [{"atom": "N257", "bonds_angstrom": {"N229": 1.412, "Ga281": 2.054, "Ga285": 2.056, "Ga277": 2.267}, "bond_angles_degrees": [98.5, 98.8, 104.1, 113.2, 113.3, 126.0], "iao_charge": -0.53, "iao_charge_in_the_clean_stack": -0.91}, {"atom": "N237", "bonds_angstrom": {"N229": 1.434, "Ga250": 2.06, "Ga221": 2.126, "Ga247": 2.171}, "bond_angles_degrees": [96.1, 102.7, 103.7, 107.5, 122.0, 122.1], "iao_charge": -0.54, "iao_charge_in_the_clean_stack": -0.91}, {"atom": "N233", "bonds_angstrom": {"N229": 1.434, "Ga254": 2.064, "Ga217": 2.125, "Ga245": 2.161}, "bond_angles_degrees": [96.1, 102.8, 103.3, 108.1, 121.8, 121.9], "iao_charge": -0.54, "iao_charge_in_the_clean_stack": -0.91}, {"atom": "N229", "bonds_angstrom": {"N257": 1.412, "N237": 1.434, "N233": 1.434}, "bond_angles_degrees": [118.0, 118.1, 118.9], "iao_charge": 0.27, "iao_charge_in_the_clean_stack": -0.91}, {"atom": "Ga213", "bonds_angstrom": {"N207": 1.938, "N201": 1.938, "N193": 1.959}, "bond_angles_degrees": [106.9, 107.2, 113.6], "iao_charge": 0.68, "iao_charge_in_the_clean_stack": 0.85}, {"atom": "Ga249", "bonds_angstrom": {"N238": 1.947, "N225": 1.958, "N265": 1.97}, "bond_angles_degrees": [103.6, 108.7, 109.4], "iao_charge": 0.65, "iao_charge_in_the_clean_stack": 0.85}, {"atom": "Ga255", "bonds_angstrom": {"N236": 1.946, "N227": 1.96, "N271": 1.969}, "bond_angles_degrees": [103.7, 108.4, 108.8], "iao_charge": 0.65, "iao_charge_in_the_clean_stack": 0.85}], "distances_across_the_defect_angstrom": {"N257–N229": 1.41, "N237–N229": 1.43, "N233–N229": 1.43, "N257–N237": 2.44, "N257–N233": 2.44, "N237–N233": 2.47}, "new_bonds_angstrom": {"N229–N233": 1.43, "N229–N237": 1.43, "N229–N257": 1.41}, "broken_bonds_angstrom": {"Ga213–N229": 3.61, "N229–Ga249": 3.61, "N229–Ga255": 3.63}, "largest_move_of_a_host_atom_angstrom": {"within 5 Å": 2.41, "beyond": 0.06}, "hirshfeld_spins": {"N229": 0.43, "N257": 0.12, "N233": 0.09, "N237": 0.09}, "hyperfine_couplings_MHz": [{"atom": "N229", "isotope": "N-14", "isotropic": 66.0, "principal_values": [34.9, 34.9, 128.2]}, {"atom": "Ga254", "isotope": "Ga-69", "isotropic": 91.4, "principal_values": [79.0, 80.0, 115.2]}, {"atom": "Ga250", "isotope": "Ga-69", "isotropic": 85.3, "principal_values": [73.0, 74.1, 108.7]}, {"atom": "N257", "isotope": "N-14", "isotropic": 6.0, "principal_values": [-0.9, -0.3, 19.1]}], "localised_orbitals": [{"eV": -0.21, "spin": "up", "filling": 1.0, "share_on_the_near_atoms": 0.63, "largest_shares": {"N229": 0.18, "N257": 0.09, "N233": 0.07, "N237": 0.07}}, {"eV": 1.78, "spin": "down", "filling": 0.0, "share_on_the_near_atoms": 0.81, "largest_shares": {"N229": 0.36, "N257": 0.1, "N233": 0.09, "N237": 0.09}}], "included_correction_for_periodic_images_eV": 0.37, "near_atoms_angstrom": {"N229": [0.42, 0.25, 0.16], "N257": [0.18, 0.11, 1.54], "N237": [1.38, -0.62, -0.45], "N233": [0.15, 1.52, -0.45], "Ga221": [1.51, -0.87, -2.56], "Ga217": [0.0, 1.75, -2.56], "Ga277": [-1.6, -0.93, 2.49], "Ga245": [-1.61, 2.67, 0.04], "Ga247": [1.5, -2.73, 0.04], "Ga285": [1.67, -0.9, 2.53], "Ga281": [0.05, 1.91, 2.53], "Ga249": [-3.17, -0.11, -0.08], "Ga213": [-1.68, -0.97, -2.52], "Ga255": [-1.68, -2.7, -0.08], "N193": [-0.09, -0.05, -3.2], "Ga250": [3.25, 0.09, 0.04], "Ga254": [1.7, 2.8, 0.04], "N225": [-3.14, 1.76, -0.68], "N265": [-3.14, 0.03, 1.88], "N271": [-1.55, -2.75, 1.88], "N227": [-0.05, -3.63, -0.67], "N207": [-1.6, -2.8, -3.16], "N201": [-3.22, 0.01, -3.16], "N238": [-4.85, -0.93, -0.63], "N236": [-3.22, -3.76, -0.63]}}, "change of HSE06's formation energy in a cell of twice the area, eV": 0.03, "higher_forms_without_the_electronic_search": {"HSE06": [{"eV_higher": 0.14, "net_spin_moment_mu_B": 1, "new_bonds_angstrom": {"N229–N237": 1.44, "N237–N257": 1.42}, "broken_bonds_angstrom": {"Ga221–N237": 3.74, "N237–Ga247": 3.0, "N237–Ga250": 3.73}}], "r²SCAN": [{"eV_higher": 0.05, "net_spin_moment_mu_B": 1, "new_bonds_angstrom": {"N229–N233": 1.45, "N233–N237": 1.45, "N233–N257": 1.43}, "broken_bonds_angstrom": {"Ga217–N233": 3.56, "N233–Ga245": 3.56, "N233–Ga254": 3.56}}, {"eV_higher": 0.1, "net_spin_moment_mu_B": 1, "new_bonds_angstrom": {"N229–N237": 1.46, "N237–N257": 1.44}, "broken_bonds_angstrom": {"Ga221–N237": 3.69, "N237–Ga247": 2.99, "N237–Ga250": 3.69}}]}}, {"charge": "+1", "formation_energy_eV": {"HSE06": 9.08, "HISS": 8.73, "r²SCAN": 9.39}, "in_HSE06": {"net_spin_moment_mu_B": 0, "atoms": [{"atom": "N257", "bonds_angstrom": {"Ga277": 1.939, "Ga281": 1.939, "Ga285": 1.94}, "bond_angles_degrees": [115.4, 115.4, 115.5], "iao_charge": -0.59, "iao_charge_in_the_clean_stack": -0.91}, {"atom": "N237", "bonds_angstrom": {"Ga250": 1.936, "Ga247": 1.936, "Ga221": 1.948}, "bond_angles_degrees": [114.6, 114.6, 117.8], "iao_charge": -0.57, "iao_charge_in_the_clean_stack": -0.91}, {"atom": "N233", "bonds_angstrom": {"Ga254": 1.936, "Ga245": 1.937, "Ga217": 1.95}, "bond_angles_degrees": [114.6, 114.6, 118.1], "iao_charge": -0.57, "iao_charge_in_the_clean_stack": -0.91}, {"atom": "N229", "bonds_angstrom": {"Ga255": 1.936, "Ga249": 1.936, "Ga213": 1.949}, "bond_angles_degrees": [114.5, 114.6, 117.9], "iao_charge": -0.57, "iao_charge_in_the_clean_stack": -0.91}], "distances_across_the_defect_angstrom": {"N257–N229": 3.54, "N257–N233": 3.54, "N257–N237": 3.55, "N237–N229": 3.63, "N237–N233": 3.64, "N233–N229": 3.64}, "largest_move_of_a_host_atom_angstrom": {"within 5 Å": 0.31, "beyond": 0.03}, "hirshfeld_spins": {"N237": -0.76, "N229": 0.76, "N233": 0.76, "N257": -0.74}, "localised_orbitals": [{"eV": 1.21, "spin": "up", "filling": 0.0, "share_on_the_near_atoms": 0.8, "largest_shares": {"N237": 0.35, "N257": 0.34}}, {"eV": 1.23, "spin": "down", "filling": 0.0, "share_on_the_near_atoms": 0.83, "largest_shares": {"N233": 0.36, "N229": 0.34}}, {"eV": 1.67, "spin": "down", "filling": 0.0, "share_on_the_near_atoms": 0.83, "largest_shares": {"N229": 0.38, "N233": 0.36}}], "included_correction_for_periodic_images_eV": 0.09, "near_atoms_angstrom": {"N257": [0.0, 0.0, 2.16], "N229": [-1.82, -1.05, -0.69], "N233": [0.0, 2.1, -0.69], "N237": [1.82, -1.05, -0.7], "Ga285": [1.64, -0.95, 2.58], "Ga281": [0.0, 1.89, 2.58], "Ga277": [-1.64, -0.95, 2.58], "Ga217": [0.0, 1.84, -2.63], "Ga213": [-1.59, -0.92, -2.63], "Ga221": [1.59, -0.92, -2.63], "N193": [0.0, 0.0, -3.23], "Ga249": [-3.24, 0.04, 0.03], "Ga245": [-1.66, 2.79, 0.03], "Ga250": [3.24, 0.04, 0.02], "Ga254": [1.66, 2.79, 0.03], "Ga247": [1.59, -2.83, 0.02], "Ga255": [-1.59, -2.84, 0.02]}}, "change of HSE06's formation energy in a cell of twice the area, eV": -0.01, "higher_forms_without_the_electronic_search": {"HSE06": [{"eV_higher": 0.06, "net_spin_moment_mu_B": 4}], "r²SCAN": [{"eV_higher": 0.07, "net_spin_moment_mu_B": 4}, {"eV_higher": 0.41, "net_spin_moment_mu_B": 0, "new_bonds_angstrom": {"N229–N233": 1.56, "N229–N237": 1.56, "N229–N257": 1.56}, "broken_bonds_angstrom": {"Ga213–N229": 3.33, "N229–Ga249": 3.35, "N229–Ga255": 3.36}}, {"eV_higher": 0.48, "net_spin_moment_mu_B": 0, "new_bonds_angstrom": {"N229–N233": 1.57, "N233–N237": 1.57, "N233–N257": 1.55}, "broken_bonds_angstrom": {"Ga217–N233": 3.32, "N233–Ga245": 3.33, "N233–Ga254": 3.33}}, {"eV_higher": 0.75, "net_spin_moment_mu_B": 2, "new_bonds_angstrom": {"N229–N233": 1.43, "N229–N257": 1.42}, "broken_bonds_angstrom": {"Ga213–N229": 3.56, "N229–Ga249": 3.39, "N229–Ga255": 3.59}}, {"eV_higher": 0.81, "net_spin_moment_mu_B": 2, "new_bonds_angstrom": {"N229–N237": 1.45, "N229–N257": 1.44}, "broken_bonds_angstrom": {"Ga213–N229": 3.48, "N229–Ga249": 3.5, "N229–Ga255": 2.87}}, {"eV_higher": 1.37, "net_spin_moment_mu_B": 0}]}}, {"charge": "0", "formation_energy_eV": {"HSE06": 9.72, "HISS": 10.1, "r²SCAN": 9.37}, "in_HSE06": {"net_spin_moment_mu_B": 3, "atoms": [{"atom": "N257", "bonds_angstrom": {"Ga277": 1.916, "Ga285": 1.916, "Ga281": 1.916}, "bond_angles_degrees": [114.3, 114.3, 114.4], "iao_charge": -0.68, "iao_charge_in_the_clean_stack": -0.91}, {"atom": "N237", "bonds_angstrom": {"Ga250": 1.916, "Ga247": 1.916, "Ga221": 1.923}, "bond_angles_degrees": [113.6, 113.6, 116.9], "iao_charge": -0.66, "iao_charge_in_the_clean_stack": -0.91}, {"atom": "N233", "bonds_angstrom": {"Ga245": 1.916, "Ga254": 1.917, "Ga217": 1.924}, "bond_angles_degrees": [113.6, 113.7, 117.0], "iao_charge": -0.66, "iao_charge_in_the_clean_stack": -0.91}, {"atom": "N229", "bonds_angstrom": {"Ga249": 1.916, "Ga255": 1.918, "Ga213": 1.924}, "bond_angles_degrees": [113.6, 113.7, 117.0], "iao_charge": -0.65, "iao_charge_in_the_clean_stack": -0.91}], "distances_across_the_defect_angstrom": {"N257–N237": 3.43, "N257–N233": 3.43, "N257–N229": 3.43, "N237–N229": 3.53, "N237–N233": 3.53, "N233–N229": 3.54}, "largest_move_of_a_host_atom_angstrom": {"within 5 Å": 0.25, "beyond": 0.02}, "hirshfeld_spins": {"N229": 0.62, "N233": 0.61, "N237": 0.61, "N257": 0.57}, "hyperfine_couplings_MHz": [{"atom": "N229", "isotope": "N-14", "isotropic": 12.8, "principal_values": [2.0, 2.0, 34.5]}, {"atom": "N233", "isotope": "N-14", "isotropic": 12.8, "principal_values": [2.1, 2.1, 34.3]}, {"atom": "N237", "isotope": "N-14", "isotropic": 12.8, "principal_values": [2.2, 2.2, 34.1]}, {"atom": "N257", "isotope": "N-14", "isotropic": 13.4, "principal_values": [3.3, 3.3, 33.5]}], "localised_orbitals": [{"eV": 0.43, "spin": "down", "filling": 1.0, "share_on_the_near_atoms": 0.78, "largest_shares": {"N257": 0.19, "N237": 0.17, "N233": 0.16, "N229": 0.16}}, {"eV": 1.77, "spin": "down", "filling": 0.0, "share_on_the_near_atoms": 0.83, "largest_shares": {"N237": 0.27, "N229": 0.23, "N233": 0.2, "N257": 0.04}}, {"eV": 1.82, "spin": "down", "filling": 0.0, "share_on_the_near_atoms": 0.82, "largest_shares": {"N233": 0.35, "N257": 0.2, "N237": 0.1, "N229": 0.08}}, {"eV": 1.85, "spin": "down", "filling": 0.0, "share_on_the_near_atoms": 0.82, "largest_shares": {"N257": 0.28, "N229": 0.26, "N237": 0.18}}], "included_correction_for_periodic_images_eV": 0.0, "near_atoms_angstrom": {"N257": [0.0, 0.0, 2.09], "N237": [1.76, -1.02, -0.67], "N233": [0.0, 2.04, -0.67], "N229": [-1.77, -1.02, -0.67], "Ga281": [0.0, 1.86, 2.55], "Ga285": [1.61, -0.93, 2.55], "Ga277": [-1.61, -0.93, 2.55], "Ga217": [0.0, 1.82, -2.58], "Ga221": [1.58, -0.91, -2.58], "Ga213": [-1.58, -0.91, -2.58], "Ga250": [3.21, 0.03, 0.02], "Ga254": [1.63, 2.76, 0.02], "Ga245": [-1.64, 2.76, 0.02], "Ga249": [-3.21, 0.03, 0.02], "Ga247": [1.58, -2.8, 0.02], "Ga255": [-1.58, -2.8, 0.02], "N193": [0.0, 0.0, -3.24]}}, "change of HSE06's formation energy in a cell of twice the area, eV": 0.0, "higher_forms_without_the_electronic_search": {"HSE06": [{"eV_higher": 0.08, "net_spin_moment_mu_B": 1}], "r²SCAN": [{"eV_higher": 0.15, "net_spin_moment_mu_B": 1}, {"eV_higher": 3.65, "net_spin_moment_mu_B": 3, "new_bonds_angstrom": {"N229–N237": 1.45, "N237–N257": 1.44}, "broken_bonds_angstrom": {"Ga221–N237": 3.36, "N237–Ga247": 2.74, "N237–Ga250": 3.43}}]}}, {"charge": "−1", "formation_energy_eV": {"HSE06": 11.07, "HISS": 11.71, "r²SCAN": 10.27}, "in_HSE06": {"net_spin_moment_mu_B": 2, "atoms": [{"atom": "N257", "bonds_angstrom": {"Ga285": 1.919, "Ga281": 1.922, "Ga277": 1.922}, "bond_angles_degrees": [116.3, 116.3, 116.4], "iao_charge": -0.59, "iao_charge_in_the_clean_stack": -0.91}, {"atom": "N237", "bonds_angstrom": {"Ga250": 1.921, "Ga247": 1.924, "Ga221": 1.933}, "bond_angles_degrees": [114.5, 114.6, 119.4], "iao_charge": -0.58, "iao_charge_in_the_clean_stack": -0.91}, {"atom": "N233", "bonds_angstrom": {"Ga254": 1.854, "Ga245": 1.864, "Ga217": 1.871}, "bond_angles_degrees": [110.5, 111.9, 115.9], "iao_charge": -0.9, "iao_charge_in_the_clean_stack": -0.91}, {"atom": "N229", "bonds_angstrom": {"Ga255": 1.856, "Ga249": 1.862, "Ga213": 1.871}, "bond_angles_degrees": [110.6, 111.8, 115.9], "iao_charge": -0.9, "iao_charge_in_the_clean_stack": -0.91}], "distances_across_the_defect_angstrom": {"N257–N233": 3.42, "N257–N229": 3.42, "N233–N229": 3.44, "N237–N233": 3.52, "N237–N229": 3.52, "N257–N237": 3.55}, "largest_move_of_a_host_atom_angstrom": {"within 5 Å": 0.31, "beyond": 0.02}, "hirshfeld_spins": {"N237": 0.74, "N257": 0.72}, "hyperfine_couplings_MHz": [{"atom": "N237", "isotope": "N-14", "isotropic": 18.6, "principal_values": [-0.8, -0.6, 57.1]}, {"atom": "N257", "isotope": "N-14", "isotropic": 19.0, "principal_values": [0.0, 0.2, 56.8]}, {"atom": "N229", "isotope": "N-14", "isotropic": 4.1, "principal_values": [2.2, 2.4, 7.7]}, {"atom": "N233", "isotope": "N-14", "isotropic": 4.0, "principal_values": [2.2, 2.4, 7.5]}], "localised_orbitals": [{"eV": 0.43, "spin": "down", "filling": 1.0, "share_on_the_near_atoms": 0.73, "largest_shares": {"N233": 0.27, "N229": 0.27, "N257": 0.05, "N237": 0.05}}, {"eV": 0.43, "spin": "up", "filling": 1.0, "share_on_the_near_atoms": 0.71, "largest_shares": {"N229": 0.29, "N233": 0.29}}, {"eV": 0.79, "spin": "up", "filling": 1.0, "share_on_the_near_atoms": 0.77, "largest_shares": {"N229": 0.33, "N233": 0.33}}, {"eV": 1.07, "spin": "down", "filling": 1.0, "share_on_the_near_atoms": 0.79, "largest_shares": {"N229": 0.34, "N233": 0.34}}, {"eV": 2.18, "spin": "down", "filling": 0.0, "share_on_the_near_atoms": 0.81, "largest_shares": {"N257": 0.33, "N237": 0.28, "N229": 0.06, "N233": 0.06}}, {"eV": 2.47, "spin": "down", "filling": 0.0, "share_on_the_near_atoms": 0.82, "largest_shares": {"N237": 0.4, "N257": 0.32}}], "included_correction_for_periodic_images_eV": 0.1, "near_atoms_angstrom": {"N233": [0.02, 1.97, -0.62], "N229": [-1.7, -1.01, -0.62], "N257": [0.0, 0.0, 2.17], "N237": [1.82, -1.05, -0.69], "Ga217": [0.0, 1.82, -2.49], "Ga213": [-1.58, -0.92, -2.49], "Ga245": [-1.57, 2.73, -0.01], "Ga249": [-3.15, -0.01, -0.01], "Ga281": [0.0, 1.88, 2.54], "Ga277": [-1.63, -0.95, 2.54], "Ga221": [1.57, -0.91, -2.6], "Ga285": [1.63, -0.94, 2.56], "Ga254": [1.58, 2.76, -0.01], "Ga255": [-1.61, -2.76, -0.01], "Ga250": [3.22, 0.05, 0.02], "Ga247": [1.57, -2.82, 0.02], "N193": [-0.01, 0.0, -3.23]}}, "change of HSE06's formation energy in a cell of twice the area, eV": -0.01, "higher_forms_without_the_electronic_search": {"r²SCAN": [{"eV_higher": 0.65, "net_spin_moment_mu_B": 0}]}}, {"charge": "−2", "formation_energy_eV": {"HSE06": 12.82, "HISS": 13.87, "r²SCAN": 11.57}, "in_HSE06": {"net_spin_moment_mu_B": 1, "atoms": [{"atom": "N257", "bonds_angstrom": {"Ga285": 1.841, "Ga281": 1.851, "Ga277": 1.851}, "bond_angles_degrees": [114.9, 115.4, 115.6], "iao_charge": -0.92, "iao_charge_in_the_clean_stack": -0.91}, {"atom": "N237", "bonds_angstrom": {"Ga250": 1.921, "Ga247": 1.924, "Ga221": 1.927}, "bond_angles_degrees": [115.3, 115.5, 118.9], "iao_charge": -0.57, "iao_charge_in_the_clean_stack": -0.91}, {"atom": "N233", "bonds_angstrom": {"Ga254": 1.847, "Ga217": 1.849, "Ga245": 1.854}, "bond_angles_degrees": [112.5, 113.9, 115.9], "iao_charge": -0.91, "iao_charge_in_the_clean_stack": -0.91}, {"atom": "N229", "bonds_angstrom": {"Ga213": 1.848, "Ga255": 1.848, "Ga249": 1.852}, "bond_angles_degrees": [112.6, 113.8, 116.1], "iao_charge": -0.91, "iao_charge_in_the_clean_stack": -0.91}], "distances_across_the_defect_angstrom": {"N257–N233": 3.45, "N257–N229": 3.45, "N257–N237": 3.51, "N233–N229": 3.51, "N237–N233": 3.57, "N237–N229": 3.57}, "largest_move_of_a_host_atom_angstrom": {"within 5 Å": 0.32, "beyond": 0.08}, "hirshfeld_spins": {"N237": 0.75}, "hyperfine_couplings_MHz": [{"atom": "N237", "isotope": "N-14", "isotropic": 38.1, "principal_values": [-1.0, -0.9, 116.1]}, {"atom": "Ga221", "isotope": "Ga-69", "isotropic": -104.3, "principal_values": [-110.2, -106.0, -96.7]}, {"atom": "Ga250", "isotope": "Ga-69", "isotropic": -106.7, "principal_values": [-108.0, -107.8, -104.3]}, {"atom": "Ga247", "isotope": "Ga-69", "isotropic": -103.0, "principal_values": [-104.5, -104.1, -100.6]}], "localised_orbitals": [{"eV": 1.3, "spin": "up", "filling": 1.0, "share_on_the_near_atoms": 0.79, "largest_shares": {"N229": 0.34, "N233": 0.33}}, {"eV": 1.33, "spin": "up", "filling": 1.0, "share_on_the_near_atoms": 0.76, "largest_shares": {"N257": 0.44, "N233": 0.12, "N229": 0.12}}, {"eV": 1.37, "spin": "down", "filling": 1.0, "share_on_the_near_atoms": 0.79, "largest_shares": {"N233": 0.34, "N229": 0.34}}, {"eV": 1.41, "spin": "down", "filling": 1.0, "share_on_the_near_atoms": 0.77, "largest_shares": {"N257": 0.45, "N229": 0.12, "N233": 0.11}}, {"eV": 2.69, "spin": "down", "filling": 0.0, "share_on_the_near_atoms": 0.84, "largest_shares": {"N237": 0.69}}], "included_correction_for_periodic_images_eV": 0.39, "near_atoms_angstrom": {"N233": [0.01, 2.02, -0.66], "N229": [-1.74, -1.02, -0.66], "N257": [0.02, -0.01, 2.13], "N237": [1.82, -1.06, -0.69], "Ga277": [-1.55, -0.91, 2.52], "Ga281": [0.0, 1.8, 2.52], "Ga217": [0.0, 1.83, -2.5], "Ga213": [-1.59, -0.92, -2.5], "Ga285": [1.57, -0.91, 2.56], "Ga245": [-1.57, 2.73, 0.0], "Ga249": [-3.15, -0.01, 0.0], "Ga221": [1.56, -0.9, -2.59], "Ga254": [1.57, 2.76, 0.0], "Ga255": [-1.6, -2.74, 0.0], "Ga250": [3.21, 0.05, 0.04], "Ga247": [1.56, -2.82, 0.04], "N193": [-0.01, 0.0, -3.24]}}, "change of HSE06's formation energy in a cell of twice the area, eV": 0.03}, {"charge": "−3", "formation_energy_eV": {"HSE06": 14.87, "HISS": 16.39, "r²SCAN": 13.17}, "in_HSE06": {"net_spin_moment_mu_B": 0, "atoms": [{"atom": "N257", "bonds_angstrom": {"Ga285": 1.857, "Ga277": 1.857, "Ga281": 1.857, "Al305": 2.25}, "bond_angles_degrees": [89.8, 89.8, 89.8, 119.9, 120.0, 120.1], "iao_charge": -0.94, "iao_charge_in_the_clean_stack": -0.91}, {"atom": "N237", "bonds_angstrom": {"Ga250": 1.844, "Ga247": 1.847, "Ga221": 1.85}, "bond_angles_degrees": [112.8, 112.8, 117.4], "iao_charge": -0.92, "iao_charge_in_the_clean_stack": -0.91}, {"atom": "N233", "bonds_angstrom": {"Ga245": 1.846, "Ga254": 1.846, "Ga217": 1.85}, "bond_angles_degrees": [112.8, 112.9, 117.3], "iao_charge": -0.92, "iao_charge_in_the_clean_stack": -0.91}, {"atom": "N229", "bonds_angstrom": {"Ga249": 1.844, "Ga255": 1.847, "Ga213": 1.85}, "bond_angles_degrees": [112.8, 112.8, 117.5], "iao_charge": -0.92, "iao_charge_in_the_clean_stack": -0.91}], "distances_across_the_defect_angstrom": {"N237–N229": 3.5, "N233–N229": 3.51, "N237–N233": 3.51, "N257–N237": 3.77, "N257–N229": 3.77, "N257–N233": 3.77}, "new_bonds_angstrom": {"N257–Al305": 2.25}, "largest_move_of_a_host_atom_angstrom": {"within 5 Å": 0.65, "beyond": 0.09}, "localised_orbitals": [{"eV": 0.77, "spin": "both", "filling": 1.0, "share_on_the_near_atoms": 0.64, "largest_shares": {"N257": 0.2, "N237": 0.12, "N229": 0.11, "N233": 0.11}}, {"eV": 1.24, "spin": "both", "filling": 1.0, "share_on_the_near_atoms": 0.67, "largest_shares": {"N257": 0.29, "N237": 0.11, "N229": 0.1, "N233": 0.09}}, {"eV": 1.59, "spin": "both", "filling": 1.0, "share_on_the_near_atoms": 0.8, "largest_shares": {"N233": 0.3, "N229": 0.23, "N237": 0.16}}, {"eV": 1.67, "spin": "both", "filling": 1.0, "share_on_the_near_atoms": 0.78, "largest_shares": {"N237": 0.29, "N229": 0.23, "N233": 0.16}}], "included_correction_for_periodic_images_eV": 0.81, "near_atoms_angstrom": {"N237": [1.75, -1.02, -0.64], "N229": [-1.75, -1.02, -0.64], "N233": [0.0, 2.03, -0.64], "N257": [0.0, 0.0, 2.54], "Ga217": [0.0, 1.81, -2.48], "Ga213": [-1.57, -0.91, -2.48], "Ga221": [1.57, -0.91, -2.48], "Ga281": [0.0, 1.86, 2.54], "Ga277": [-1.61, -0.93, 2.54], "Ga285": [1.61, -0.93, 2.54], "Ga250": [3.16, -0.01, 0.0], "Ga249": [-3.16, -0.01, 0.0], "Ga254": [1.58, 2.74, -0.01], "Ga245": [-1.58, 2.74, -0.01], "Ga255": [-1.59, -2.74, -0.01], "Ga247": [1.59, -2.74, -0.01], "N193": [0.0, 0.0, -3.24], "Al305": [0.0, 0.0, 4.79]}}, "change of HSE06's formation energy in a cell of twice the area, eV": 0.1, "higher_forms_without_the_electronic_search": {"r²SCAN": [{"eV_higher": 0.04, "net_spin_moment_mu_B": 0}]}}], "agreement_of_the_functionals": {"formation_energies_of_one_sign": "8 of 8"}, "run_times": ["r²SCAN relaxation in our DFT code, 23 runs (319 to 320 atoms): 90 to 809 s each on 16 vCPUs (AMD EPYC, AMD EPYC 9755, Intel Xeon, Intel Xeon 6975P-C).", "search of the defect's forms with the learned potential PET-MAD, 2 runs (319 atoms): 366 to 438 s each on 16 vCPUs (AMD EPYC).", "r²SCAN single point with a search for lower states in our DFT code, 9 runs (319 to 320 atoms): 120 to 2,073 s each on 32 vCPUs (AMD EPYC, Intel Xeon).", "r²SCAN rough single points on the proposed forms in our DFT code, 4 runs (319 atoms): 295 to 888 s each on 16 vCPUs (Intel Xeon).", "r²SCAN relaxation in our DFT code, 25 runs (319 atoms): 139 to 1,498 s each on 32 vCPUs (AMD EPYC, AMD EPYC 9755, Intel Xeon).", "relaxations with a learned potential, and not DFT, 16 runs (319 atoms): 7 to 21 s each on one shared H100.", "HSE06 relaxation in our DFT code, 13 runs (319 to 320 atoms): 226 to 1,862 s each on 32 vCPUs (AMD EPYC, Intel Xeon).", "HSE06 single point with a search for lower states in our DFT code (320 atoms): 52 s on one H200.", "HSE06 single point with a search for lower states in our DFT code, 20 runs (319 atoms): 54 to 379 s each on one H100.", "HISS single point with a search for lower states in our DFT code, 8 runs (319 atoms): 68 to 251 s each on one H100.", "HISS single point with a search for lower states in our DFT code (320 atoms): 78 s on one H200.", "TASK single point with a search for lower states in our DFT code, 8 runs (319 atoms): 15 to 49 s each on one H100.", "TASK single point with a search for lower states in our DFT code (320 atoms): 158 s on 32 vCPUs (AMD EPYC).", "HSE06 relaxation in our DFT code (640 atoms): 900 s on 60 vCPUs (AMD EPYC).", "HSE06 relaxation in our DFT code, 8 runs (639 atoms): 74 to 188 s each on one H100."]}